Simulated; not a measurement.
{"property": "adsorption energy", "adsorbate": "MeSH", "adsorbate_name": "methanethiol", "adsorbate_formula": "CH4S", "surface": "bare CoSi₂(111), ending in a Si–Co–Si trilayer", "series": ["Adsorption of H2S and the thiols, RSH, on bare CoSi₂(111), ending in a Si–Co–Si trilayer, changing the group R", "Adsorption of MeSH on bare silicides and aluminides, changing the compound"], "definition": "The energy of the slab with one adsorbate, less those of the relaxed clean slab and the free adsorbate, so that a negative one means binding. It has no zero-point, thermal or spin–orbit term.", "method": "Plane-wave PAW DFT, with a dipole correction and Gaussian smearing of 0.2 eV, extrapolated to none. r²SCAN+rVV10 relaxed the slabs at a cutoff of 570 eV with a shifted 3×3 mesh. rev-vdW-DF2, vdW-DF2 and RPBE each relaxed the lowest structure and its references again, with no search of its own (so a looser form may be lower in it) and with the slab scaled to its own lattice, at 510 eV (570 for vdW-DF2). The free adsorbate is in a box, at Γ with 0.01 eV of smearing. The DFT code's cutoffs are the middle of a smooth edge, and its single points have its search for lower electronic states. The slab's runs have no spin.", "slab": "The slab was cut from the bulk crystal, with 3 Si–Co–Si trilayers. The lowest is held at the bulk's places. Its cell has 54 Si and 27 Co, and one adsorbate on one side, which is 0.91 per nm².", "search": "The learned potential PET-MAD with D3 and another learned potential proposed poses from 208 starts and 48 further moves. DFT took a few steps in 10 trials, and went on to relax 3. The search was for the whole molecule, and didn't look for its reactions, whose products may lie much lower. Starts were put in contact, so a barrier may lie between the gas and a structure here.", "known_errors": "This sort of face wasn't checked against measurements. On others r²SCAN+rVV10 mostly bound small adsorbates too strongly, with mean errors of 23% for atoms, radicals and CO on bare metals, 31% for other molecules there and 41% on bare conducting compounds. Against the RPA on its own structures, on Cu, Ru, Mo and TiN, r²SCAN+rVV10 bound molecules more strongly by 0.42 eV on average (44%, in 38 cases), and atoms and radicals by 0.45 eV (12%, in 17). rev-vdW-DF2 did so by 21% and 13%. In 70 random cases, two searches that were at least as thorough as this one differed by over 0.05 eV in five (by up to 1.2 eV, or about 50%), and in a sixth only one of them found a minimum with the molecule whole. So a lower structure is missed in a few per cent or more. In 25 cases, 1.3 to 2 times the area moved the energy by 0.02 eV on average (1%), and 0.19 at most. On ten metallic faces two more held layers moved CO's and O's energies by 0.06 eV on average (2%), and by 0.13 at most.", "adsorption_energy_eV": {"r²SCAN+rVV10": -1.14, "rev-vdW-DF2": -0.95, "vdW-DF2": -0.37, "RPBE": -0.32}, "agreement": "The 4 functionals agree on the sign. They span 0.82 eV, or 72% of r²SCAN+rVV10's value.", "log10_of_the_desorption_rate_per_s": {"about": "Only an estimate, which takes the binding energy for the barrier. Its prefactor of 1e15 per second is assumed, and could be off by two or three powers of ten. Each 0.1 eV of error in the energy is about another, and r²SCAN+rVV10 mostly binds too strongly, so the true rate is probably higher, and may lie outside the range. A reaction may come first.", "150 °C": {"r²SCAN+rVV10": 1, "range_over_the_functionals": [1, 11]}, "300 °C": {"r²SCAN+rVV10": 5, "range_over_the_functionals": [5, 12]}}, "in_r²SCAN+rVV10": {"geometry": {"about": "A bond here is a distance within 0.4 Å of the sum of two covalent radii, or 0.3 Å with H.", "binding": "Its S is bonded to 1 Co of the surface.", "bonds_to_the_surface": {"adsorbate S (which had bonds to 1 C and 1 H) to surface Co": {"ang": [2.24], "bond_index_ICOBI": [0.34]}}, "height_of_its_lowest_S_over_the_outermost_Si_ang": 1.94, "its_most_changed_bonds_free_and_adsorbed_ang": {"S–H": [[1.342, 1.356]], "S–C": [[1.813, 1.824]], "C–H": [[1.087, 1.089], [1.088, 1.089], [1.088, 1.088]]}, "angles_free_and_adsorbed_deg": {"at its bonded S": [[97.0], [95.8]]}, "largest_move_in_the_slab_but_for_H_ang": {"Co": 0.34}, "shortest_distance_to_its_periodic_images_ang": 8.06}, "parts_of_the_energy_eV": {"straining_the_slab": 0.37, "straining_the_adsorbate": 0.02, "joining_the_two_in_those_shapes": -1.53}, "rVV10's_term_within_the_whole_eV": -0.28, "bader_charges_e": {"net_on_the_adsorbate's_atoms": 0.09, "at_its_closest_bonds_before_and_after": {"adsorbate S (which had bonds to 1 C and 1 H)": [0.02, 0.02], "surface Co": [-1.02, -0.59]}}, "dipole_of_the_free_adsorbate_debye": 1.59, "work_function_clean_and_covered_eV": [5.33, 4.46], "d_band_centre_of_the_clean_site_from_the_fermi_level_eV": {"Co": -1.28}, "vibrations": {"about": "Harmonic and unscaled. The slab is fixed but for atoms bonded to the adsorbate (unless 6.5 or more times as heavy as their partner), so some modes are partly the slab's. The zero-point change is with all of it fixed. The adsorbed list has only modes with over 12% of their kinetic energy on the adsorbate. Modes against the surface are rough, and those under 100 cm⁻¹ aren't listed.", "free_per_cm": [3139, 3135, 3045, 2685, 1483, 1469, 1348, 1098, 976, 801, 710, 241], "adsorbed_per_cm": [3146, 3132, 3028, 2533, 1453, 1440, 1328, 1075, 961, 828, 668, 613, 283, 196, 166, 123], "change_of_zero_point_energy_on_adsorption_eV": 0.06}, "other_relaxed_structures": [{"binding": "Its S is bonded to 1 Si of the surface.", "closest_bonds": ["adsorbate S (which had bonds to 1 C and 1 H) to surface Si, 2.31 Å"], "energy_from_the_same_zero_eV": -0.97}], "structure": {"about": "In Å, from the slab's nearest atom, with z along the outward normal.", "cell_ang": [[11.259, 0.0, 0.0], [-5.629, 9.75, 0.0], [0.0, 0.0, 29.0]], "adsorbate": ["C -1.20 0.79 3.13", "S 0.12 -0.09 2.23", "H -1.34 1.80 2.75", "H -2.12 0.22 2.98", "H -0.93 0.79 4.19", "H 1.11 0.77 2.58"], "nearest_atoms_of_the_slab": ["Co 0.00 0.00 0.00", "Si 0.02 2.28 0.27", "Si 1.99 -1.15 0.28", "Si -1.97 -1.15 0.28", "Co -1.87 3.24 -0.35", "Si -3.77 2.17 0.29", "Co -3.75 0.00 -0.35", "Si 1.87 1.06 -1.10", "Si 3.78 2.17 0.30", "Co 1.90 3.24 -0.34"]}}, "as_the_other_functionals_relaxed_it": {"rev-vdW-DF2": {"lattice_longer_by_percent": 0.8, "bond_from_its_S_to_Co_ang": 2.26}, "vdW-DF2": {"lattice_longer_by_percent": 3.1, "bond_from_its_S_to_Co_ang": 2.39}, "RPBE": {"lattice_longer_by_percent": 1.6, "bond_from_its_S_to_Co_ang": 2.29}}, "orbital_levels_from_the_vacuum_eV": {"about": "An empty level within 1.2 eV of the vacuum is left out.", "r²SCAN+rVV10": {"free_adsorbate": {"highest_filled": -5.79}}}, "runs_below": "They are those on the slab with its adsorbate, and any that ran out of memory. The references' had like inputs, and are left out with their warnings. The first steps were stopped after six on purpose, which the DFT code can call a failure.", "run_times": ["relaxations with a learned potential, and not DFT (87 atoms): 30 s on one shared H100.", "search for poses with the learned potential PET-MAD-S 1.6.0 and D3 (87 atoms): 1,013 s on 16 vCPUs (Intel Xeon).", "r²SCAN+rVV10 first steps from several poses in the DFT code, 3 runs (87 atoms): 1,192 to 1,279 s each on 8 vCPUs (AMD EPYC, Intel Xeon).", "r²SCAN+rVV10 relaxation, 2 runs (87 atoms): 177 to 1,950 s each on 8 vCPUs (Intel Xeon).", "r²SCAN+rVV10 forces at displaced structures, for vibrations, in the DFT code (87 atoms): 3,718 s on 8 vCPUs (AMD EPYC).", "r²SCAN+rVV10 single point, 2 runs (87 atoms): 578 to 601 s each on 8 vCPUs (AMD EPYC, Intel Xeon).", "rev-vdW-DF2 relaxation (87 atoms): 159 s on 8 vCPUs (AMD EPYC).", "rev-vdW-DF2 single point (87 atoms): 499 s on 8 vCPUs (Intel Xeon).", "vdW-DF2 relaxation (87 atoms): 1,557 s on 8 vCPUs (Intel Xeon).", "vdW-DF2 single point (87 atoms): 133 s on 8 vCPUs (Intel Xeon).", "RPBE relaxation (87 atoms): 269 s on 8 vCPUs (AMD EPYC).", "RPBE single point (87 atoms): 232 s on 8 vCPUs (Intel Xeon)."]}